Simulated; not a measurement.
{"formula": "Sc2MnGe2", "space_group": "C2/m", "property": "plasma frequency and Fermi velocity", "method": {"name": "r²SCAN", "program": "The DFT code and BoltzTraP2 26.3.1", "known_error": "In our tests on 28 metals, its plasma frequencies missed the measured ones by 13% in the median and were mostly too high, most of all in the magnets Fe and FeSn, at 1.7 and 2.6 times the measured."}, "notes": ["BoltzTraP2 interpolated the bands from 907 irreducible k-points. The sums over the Fermi surface are at 300 K, without spin–orbit coupling. The plasma frequency is Drude's, unscreened. All electrons are taken to have one mean free path λ, which isn't calculated. Correlations that make electrons heavier are left out.", "These are the figures of the magnetic order that is given, and can change much with that order.", "The remaining notes are on the crystal's structure and ground state.", "r²SCAN can give a metal moments that are too large, or that the real one lacks, and can choose the wrong order."], "structure": {"cell": {"a": 10.419, "b": 4.074, "c": 9.642, "beta": 117.5}, "sites": [["Sc", "4i", 0.0075, 0, 0.1776], ["Sc", "4i", 0.1829, 0, 0.6055], ["Mn", "4i", 0.2799, 0, 0.136], ["Ge", "4i", 0.3623, 0, 0.9276], ["Ge", "4i", 0.4743, 0, 0.6165]], "relaxed_in": "r²SCAN", "starting_structure": "a calculated one from the Open Quantum Materials Database"}, "values": {"plasma_frequency_eV": 1.27, "rms_fermi_velocity_1e5_m_per_s": 1.91, "resistivity_times_mean_free_path_1e-16_ohm_m2": 68.5, "lowest_plasma_frequency_eV": 1.06, "highest_plasma_frequency_eV": 1.53, "resistivity_times_mean_free_path_along_best_axis_1e-16_ohm_m2": 49.7, "resistivity_times_mean_free_path_along_worst_axis_1e-16_ohm_m2": 95.8}, "ground_state": {"method": "r²SCAN", "program": "dft", "energy_above_hull_meV_per_atom": 24, "magnetic_order": "antiferromagnetic"}, "notes_on_the_results": {"notes": ["The plasma frequency is 1.53 eV at 5° from the normal to the ab plane, 1.17 at 5° from a and 1.06 along b, with a root mean square of 1.27. On their own k-mesh, these sums have 0.31 states per eV and atom at the Fermi level.", "The resistivity times λ is 49.7 × 10⁻¹⁶ Ω m² at 2° from the normal to the ab plane, 75.5 at 2° from a and 95.8 along b, with a harmonic mean of 68.5."]}, "run_times": {"this_property": ["r²SCAN single point with band energies, 5 runs (10 atoms, 480 k-points, spin-polarised): from 37 s (bands at 134 k-points) to 88 s (bands at 907 k-points) on 16 vCPUs (AMD EPYC), summing to 5.3 min.", "BoltzTraP2, band interpolation and Boltzmann transport, 3 runs (10 atoms, 10 bands): from 4 s (134 irreducible k-points) to 6 s (907 irreducible k-points) on 4 vCPUs (Intel Xeon), summing to 14 s.", "Together these used 85 vCPU-minutes."]}}